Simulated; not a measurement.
{"formula": "K4MnMo4O15", "space_group": "P-3", "property": "effective masses", "method": {"name": "r²SCAN+U without spin–orbit coupling or phonons, as the bare bands' conductivity masses, averaged over each edge's carriers at 300 K", "program": "The DFT code and BoltzTraP2 26.3.1"}, "notes": ["A carrier's mass is the harmonic mean over directions.", "The distance to the next band is the least at one k-point, among the states within 0.1 eV of the edge.", "The moments are held in their order, which a real crystal may have lost at 300 K. Another order, even of nearly the same energy, can halve or double a heavy mass.", "Values are capped at 50 mₑ. A heavier mass is only rough, and the interpolation's noise can make it far too light.", "These masses can depend strongly on the U, and with the same U two codes differed by a quarter in one of our tests. Real carriers in such a crystal may hop as small polarons, which are left out.", "Coordinates of k are in the reciprocal axes of the conventional cell.", "The remaining notes are on the crystal's structure and ground state.", "In our tests on oxides of divalent Mn or Ni, the gap in r²SCAN with a U was mostly too narrow, by up to 1.8 eV.", "r²SCAN+U can choose the wrong magnetic order, or give one to a crystal that really has none."], "caution": "Some of these results are doubtful; see the notes after them.", "values": {"electron_mass_mₑ": 47, "electron_masses_by_direction_mₑ": {"in the ab plane": "over 50", "along c": 39}, "electron_density_of_states_mass_mₑ": 19, "effective_density_of_conduction_states_at_300_K_per_cm3": 2.1e+21, "conduction_bottom_at": "near k = (0.63, −0.31, 0.19)", "distance_to_the_next_conduction_band_of_its_spin_eV": 0.01, "hole_mass_mₑ": "over 50", "hole_masses_by_direction_mₑ": {"in the ab plane": "over 50", "along c": "over 50"}, "hole_density_of_states_mass_mₑ": 31, "effective_density_of_valence_states_at_300_K_per_cm3": 4.4e+21, "valence_top_at": "M", "distance_to_the_next_valence_band_of_its_spin_eV": 0.0}, "structure": {"cell": {"a": 10.374, "c": 8.169}, "sites": [["K", "1a", 0, 0, 0], ["K", "1b", 0, 0, 0.5], ["K", "6g", 0.0889, 0.3917, 0.1384], ["Mn", "2d", "1/3", "2/3", 0.464], ["Mo", "2d", "1/3", "2/3", 0.8599], ["Mo", "6g", 0.0178, 0.3406, 0.6391], ["O", "6g", 0.0085, 0.2172, 0.7916], ["O", "6g", 0.017, 0.2744, 0.4437], ["O", "6g", 0.1409, 0.6361, 0.3388], ["O", "6g", 0.1757, 0.6548, 0.9511], ["O", "6g", 0.1875, 0.519, 0.6622]], "relaxed_in": "r²SCAN+U (U = 1.7 eV on Mn and 2.7 eV on Mo)", "starting_structure": "a calculated one from the Materials Project"}, "ground_state": {"method": "r²SCAN+U", "program": "dft", "energy_above_hull_meV_per_atom": 0, "magnetic_order": "antiferromagnetic"}, "notes_on_the_results": {"notes": ["Electrons, whose edge lies at a point near k = (0.63, −0.31, 0.19): 53 mₑ in the ab plane and 39.0 along c, with a harmonic mean of 47.4. Their density-of-states mass, with all bands and valleys, is 19.2 mₑ. At the edge's own wavevector, the next band of its spin lies 0.02 eV higher. Among the states within 0.1 eV of the edge, that vertical distance falls to about 0.01 eV.", "The valence band comes within 0.02 eV of its top at a point near k = (0.63, −0.31, 0.19) too.", "Holes, whose edge lies at M: 3600 mₑ in the ab plane and 1100 along c, with a harmonic mean of 2100. Their band comes within 0.02 eV of that edge at a point near k = (0.63, −0.31, 0.19), where the gap counts as direct. Their density-of-states mass, with all bands and valleys, is 31.5 mₑ. At the edge's own wavevector, the next band of its spin lies 0.01 eV lower. Among the states within 0.1 eV of the edge, that vertical distance falls to zero.", "A check of the slopes at some points suggests that the interpolation makes the electrons about 11% too heavy."], "on_the_method": {"known_error": "We have no test on magnets or on bands as narrow as its electrons' and holes', whose masses depend strongly on the functional and the U, and whose real carriers often hop as small polarons."}}, "run_times": {"this_property": ["r²SCAN+U single point with band energies, 7 runs (48 atoms, 80 k-points, spin-polarised): from 38 s (bands at 16 k-points) to 6.2 min (bands at 160 k-points) on 16 vCPUs (AMD EPYC), summing to 25 min.", "BoltzTraP2, band interpolation and Boltzmann transport (48 atoms, 26 bands, 31 irreducible k-points): 4 s on 4 vCPUs (AMD EPYC).", "Together these used 6.7 vCPU-hours."]}}